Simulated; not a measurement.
{"formula": "Zn2ScAsO6", "space_group": "C2/c", "property": "large polarons", "method": {"name": "r²SCAN, by Fröhlich's model and Feynman's solution of it, from the band masses, the Born charges and the vibrations at Γ", "program": "dft", "known_error": "In our tests on six simple semiconductors and halides, the electrons' coupling lay within 20% of the value that follows from measurements in five (listed by Devreese, arXiv:cond-mat/0004497) and was half of it in CuCl (whose measured phonon we took from memory), and holes, edges of d or f bands and compounds of Pb, Bi or Po weren't tested."}, "notes": ["Spin–orbit coupling is left out. Where an edge is made of the levels of As, other than s levels, it can change that carrier's mass severalfold, and the other values change with the mass.", "Masses are in electron masses, at the polar phonons' energy from each band edge, and α is the Fröhlich coupling. The model leaves out short-range forces, which can trap a carrier whatever its α.", "Here k is in the reciprocal vectors of the cell that is given.", "The remaining notes are on the crystal's structure and ground state.", "The gap in r²SCAN is typically 20 to 30% too narrow, by our tests."], "values": {"electron_frohlich_coupling": 1.67, "electron_polaron_binding_meV": 108, "electron_polaron_mass_m_e": 0.53, "hole_frohlich_coupling": null, "hole_polaron_binding_meV": null, "hole_polaron_mass_m_e": null, "mean_longitudinal_polar_phonon_meV": 63}, "structure": {"cell": {"a": 9.405, "b": 8.926, "c": 5.298, "beta": 97.2}, "sites": [["Zn", "8f", 0.1794, 0.0943, 0.295], ["Sc", "4e", 0, 0.4072, 0.25], ["As", "4e", 0, 0.7702, 0.25], ["O", "8f", 0.1019, 0.2495, 0.0615], ["O", "8f", 0.1092, 0.3991, 0.6298], ["O", "8f", 0.1235, 0.0995, 0.6406]], "relaxed_in": "r²SCAN", "starting_structure": "a calculated one from the Alexandria database"}, "ground_state": {"method": "r²SCAN", "program": "dft", "energy_above_hull_meV_per_atom": 70, "magnetic_order": "none"}, "notes_on_the_results": {"notes": ["ε∞ is 4.07 and ε₀ is 14.7, and 1/ε∞ − 1/ε₀, as a mean over directions, is 0.177. The longitudinal polar modes that screen most lie between 23 and 93 meV. One mean stands for them only roughly.", "Electrons, at Γ: the conductivity mass is 0.38, and α uses ⟨√m⟩² = 0.38. Summed over the polar modes, α is 1.67, and with a mean phonon of 63 meV the length √(ħ/2mω) is 12.7 Å. The polaron is bound by 108 meV, and its mass is 0.53.", "Holes, at Γ: the conductivity mass is 2.3, and α uses ⟨√m⟩² = 5.4. Summed over the polar modes, α is 5.57, and with a mean phonon of 70 meV the length √(ħ/2mω) is 3.2 Å. The polaron is bound by 433 meV, and its mass is 82. With the band's anisotropy, the coupling adds to the polaron's mass, to first order, as α = 11.86 would in a round band. By direction and band, the masses run from about 0.44 to 66 or more, so one mass stands for them only roughly. The polaron's binding and mass are unsure, since so strongly coupled a carrier may well trap itself and hop, which a large polaron's model doesn't describe. Many carriers would lie further from the edge than the band was followed, so the conductivity mass and the polaron's mass are rough. None of these numbers for the holes counts as a value, since in r²SCAN another valley at a point near k = (0.38, 0, −0.46), or a flat stretch of the band, lies within 0.05 eV of their edge, and the model leaves that out.", "Each band within 0.12 eV of an edge is calculated out to 0.4 Å⁻¹ from it, and interpolated smoothly between the calculated directions. The conductivity mass is from the carriers' mean squared speed in those bands, by Boltzmann's weights. Their kT is set to two fifths of the phonons' energy, so that a parabolic band's current would be carried at that energy.", "For the coupling and the range of masses, a band is taken as a parabola in each direction, which understates α and the polaron's mass where it flattens further out. Where it doesn't reach the phonons' energy, the parabola is fitted where it comes nearest to that, and is rough. In the coupling, a split-off band counts by its Boltzmann factor at 300 K, or is left out if it's over 0.04 eV away and flat in some direction. A polaron's mass is the conductivity mass times the factor that Feynman's whole solution gives for the ellipsoid that best fits its band."]}, "run_times": {"this_property": ["r²SCAN DFPT Γ-point phonons, permittivity and Born charges with their ground state (20 atoms, 75 k-points, further k-points of its own for the field's response): 32 s on 16 vCPUs (AMD EPYC).", "r²SCAN single point with band energies, 3 runs (20 atoms, 48 k-points): from 9 s (bands at 105 k-points) to 14 s (bands at 39 k-points) on 16 vCPUs, summing to 32 s.", "r²SCAN single point with band energies (20 atoms, 48 k-points, bands at 15 k-points): 17 s on 4 vCPUs (Intel Xeon).", "Together these used 18 vCPU-minutes."]}}